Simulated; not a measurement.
{"formula": "C11H13ClN2O", "space_group": "P-1", "property": "band gap under pressure", "method": {"name": "r²SCAN+rVV10, from cells of slightly less and more volume with the shape and atoms relaxed, at 0 K", "program": "dft", "known_error": "In our tests of r²SCAN on nine mostly stiff crystals without moments, the gap's dE/d ln V was on average 1.0 eV from the measured one and its dE/dP 7 meV per GPa, though a soft crystal's error per GPa can be many times that."}, "notes": ["Its molecules, chains or layers are only weakly bound to one another, so the modulus, and any slope per GPa, is rough.", "The remaining notes are on the crystal's structure and ground state.", "In a crystal of molecules, the gap in r²SCAN+rVV10 was typically 35 to 45% narrower than by G₀W₀ in our tests."], "values": {"gap_slope_with_pressure_meV_per_GPa": -124, "gap_slope_with_log_volume_eV": 1.69, "least_direct_gap_slope_with_log_volume_eV": 1.67, "hydrostatic_bulk_modulus_GPa": 13.6}, "structure": {"cell": {"a": 7.035, "b": 8.569, "c": 9.625, "alpha": 104.89, "beta": 105.8, "gamma": 99.97}, "sites": [["C", "2i", 0.0116, 0.1385, 0.2117], ["C", "2i", 0.023, 0.4664, 0.2176], ["C", "2i", 0.0935, 0.6661, 0.9135], ["C", "2i", 0.1002, 0.8303, 0.9171], ["C", "2i", 0.1297, 0.27, 0.3425], ["C", "2i", 0.1372, 0.4364, 0.3476], ["C", "2i", 0.2377, 0.8519, 0.4226], ["C", "2i", 0.2562, 0.5739, 0.4874], ["C", "2i", 0.296, 0.7482, 0.5217], ["C", "2i", 0.4103, 0.8128, 0.6777], ["C", "2i", 0.4503, 0.3073, 0.1155], ["H", "2i", 0.0043, 0.0108, 0.2109], ["H", "2i", 0.0199, 0.5925, 0.2194], ["H", "2i", 0.0733, 0.8416, 0.3876], ["H", "2i", 0.1828, 0.6408, 1.0126], ["H", "2i", 0.1938, 0.9327, 1.0189], ["H", "2i", 0.2141, 0.2418, 0.4414], ["H", "2i", 0.2808, 0.8154, 0.3204], ["H", "2i", 0.3163, 0.9835, 0.4843], ["H", "2i", 0.292, 0.3078, 0.1043], ["H", "2i", 0.336, 0.4305, 0.6423], ["H", "2i", 0.4552, 0.1928, 0.0369], ["H", "2i", 0.4281, 0.0522, 0.7416], ["H", "2i", 0.5245, 0.4147, 0.0916], ["O", "2i", 0.5049, 0.0341, 0.2272], ["N", "2i", 0.3489, 0.5411, 0.6156], ["N", "2i", 0.4373, 0.6858, 0.7318], ["Cl", "2i", 0.3289, 0.2464, 0.7378]], "relaxed_in": "r²SCAN+rVV10", "starting_structure": "a measured one from the Crystallography Open Database"}, "ground_state": {"method": "r²SCAN+rVV10", "program": "dft", "energy_above_hull_meV_per_atom": 193, "band_gap_eV": 3.25, "magnetic_order": "none"}, "notes_on_the_results": {"notes": ["With 2% less and more volume (steps of 0.02 in ln V), and the shape and atoms relaxed, the pressure changes by +0.29 and −0.25 GPa, which is a bulk modulus of 13.6 GPa. Each 1% of volume changes a by 0.50%, b by 0.14% and c by 0.45%, and the angles too.", "The r²SCAN+rVV10 gap changes by −35 meV when squeezed and by +32 meV when stretched, so dE/d ln V is 1.69 eV and dE/dP is −124.4 meV per GPa.", "The gap stays direct, so the least direct gap has nearly the same slope.", "The remaining notes are on the crystal's structure and ground state.", "Its volume ends 6% smaller than in the measured structure from which it began. The calculation leaves out thermal and zero-point expansion."]}, "run_times": {"this_property": ["r²SCAN+rVV10 relaxation in a fixed cell, 11 runs (56 atoms, 84 k-points): from 39 s (1 step) to 3.2 min (12 steps) on 16 vCPUs, summing to 17 min.", "r²SCAN+rVV10 single point with band energies, 3 runs (56 atoms, 24 k-points, bands at 81 k-points): 18 to 28 s each on 16 vCPUs (Intel Xeon), summing to 71 s.", "Together these used 4.9 vCPU-hours."]}}